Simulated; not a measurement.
{"formula": "YMoN3", "space_group": "C2/c", "property": "Seebeck coefficient against doping and temperature", "of": {"carriers": "holes"}, "method": {"name": "Boltzmann equation at a constant relaxation time, on HSE06's bands with spin–orbit coupling, as our own script fitted them to its levels and r²SCAN's", "program": "The DFT code and BoltzTraP2 26.3.1"}, "notes": ["BoltzTraP2 interpolated the bands from 289 k-points that symmetry leaves distinct, and misses further points near the edges by about 3 meV.", "Each mass is that of one parabolic band with as many holes and the same conductivity or Seebeck coefficient.", "The values without an axis are for grains of all orientations side by side. In so low a symmetry the axes are the conductivity's principal ones, which are found anew at each doping and temperature.", "While one sign of carrier conducts, the coefficient depends on how the relaxation time changes with energy, and not on its length. The second set of values has scattering in proportion to the density of states, which in doped crystals missed measurements by more, nearly always falling short, and sometimes had the wrong sign.", "Doping only moves the Fermi level in the static crystal's bands, which is crude at 10²¹ per cm³. Phonon drag and polarons are left out, and whether the crystal can be so doped or so heated isn't calculated.", "The remaining notes are on the crystal's structure and ground state.", "The gap in r²SCAN is typically 20 to 30% too narrow, by our tests."], "caution": "Some of these results are doubtful; see the notes after them.", "values": {"net_doping_per_cm3": [1e+18, 1e+19, 1e+20, 1e+21], "seebeck_coefficient_microvolt_per_K": {"300 K": [518, 322, 142, 52], "600 K": [628, 431, 242, 115], "900 K": [721, 523, 330, 169]}, "seebeck_coefficient_with_scattering_by_density_of_states_microvolt_per_K": {"300 K": [467, 272, 98, -54], "600 K": [557, 360, 168, -1], "900 K": [628, 430, 234, 53]}, "seebeck_coefficient_by_axis_microvolt_per_K": {"best conducting": {"300 K": [515, 319, 139, 48], "600 K": [621, 424, 235, 103], "900 K": [708, 510, 317, 155]}, "second": {"300 K": [513, 317, 139, 58], "600 K": [634, 437, 251, 138], "900 K": [742, 545, 352, 197]}, "third": {"300 K": [538, 341, 157, 57], "600 K": [647, 450, 260, 128], "900 K": [739, 541, 348, 183]}}, "conductivity_over_relaxation_time_1e18_per_ohm_m_s": {"300 K": [0.028, 0.28, 2.7, 14], "600 K": [0.021, 0.2, 1.9, 12], "900 K": [0.013, 0.13, 1.2, 8.9]}, "conductivity_over_relaxation_time_by_axis_1e18_per_ohm_m_s": {"best conducting": {"300 K": [0.057, 0.56, 5.3, 27], "600 K": [0.04, 0.4, 3.7, 21], "900 K": [0.023, 0.23, 2.2, 16]}, "second": {"300 K": [0.016, 0.16, 1.5, 8.1], "600 K": [0.012, 0.12, 1.1, 6.8], "900 K": [0.0077, 0.077, 0.74, 5.8]}, "third": {"300 K": [0.012, 0.12, 1.2, 7.5], "600 K": [0.01, 0.1, 0.97, 6.6], "900 K": [0.0068, 0.067, 0.65, 5.1]}}, "fermi_level_below_the_valence_band_top_eV": {"300 K": [-0.09, -0.03, 0.05, 0.2], "600 K": [-0.25, -0.13, 0.0, 0.16], "900 K": [-0.46, -0.28, -0.1, 0.1]}, "conductivity_mass_in_electron_masses": {"300 K": [1.0, 1.0, 1.1, 2.0], "600 K": [1.4, 1.4, 1.5, 2.4], "900 K": [2.2, 2.2, 2.3, 3.2]}, "seebeck_mass_in_electron_masses": {"300 K": [1.2, 1.2, 1.2, 1.7], "600 K": [1.4, 1.4, 1.5, 2.1], "900 K": [1.9, 1.9, 2.0, 2.4]}, "highest_power_factor_over_relaxation_time_1e10_W_per_m_K2_s": {"300 K": 5.4, "600 K": 15, "900 K": 26}, "doping_at_that_power_factor_per_cm3": {"300 K": 1e+20, "600 K": 1e+21, "900 K": 1e+21}, "seebeck_coefficient_at_that_power_factor_microvolt_per_K": {"300 K": 144, "600 K": 115, "900 K": 169}, "gap_of_these_bands_eV": 2.98}, "structure": {"cell": {"a": 10.927, "b": 9.396, "c": 6.2, "beta": 110.74}, "sites": [["Y", "4e", 0, 0.0872, 0.25], ["Y", "4e", 0, 0.6981, 0.25], ["Mo", "8f", 0.2097, 0.4078, 0.2358], ["N", "8f", 0.1107, 0.1116, 0.6523], ["N", "8f", 0.1344, 0.2415, 0.1517], ["N", "8f", 0.1417, 0.4952, 0.4529]], "relaxed_in": "r²SCAN", "starting_structure": "a calculated one from the Materials Project"}, "ground_state": {"method": "r²SCAN", "program": "dft", "energy_above_hull_meV_per_atom": 0, "magnetic_order": "none"}, "notes_on_the_results": {"notes": ["The bands are r²SCAN's, corrected by a fit to HSE06's own levels at 48 k-points. Near the edges the fit misses a point that is left out of it by about 9 meV, on average.", "The bands have a gap of 2.98 eV, against a gap of 2.32 eV in r²SCAN with spin–orbit coupling.", "Within 0.3 eV of their top, the valence bands have maxima at Γ (one valley), at a point near k = (0, 0.23, 0) (2 valleys, 0.23 eV lower) and at a point near k = (0.37, 0, 0.08) (2 valleys, 0.23 eV lower). Here k is in the reciprocal axes of the conventional cell. Near the valence band's top the fit misses one of HSE06's own levels by 35 meV, so a valley there may be only the fit's, and the holes' masses and coefficients may be well off. Valleys with a barrier of under 15 meV between them count as one.", "The highest power factor is sought among the dopings of 10¹⁷ to 10²¹ per cm³ that give the coefficient the carriers' own sign, and leave the Fermi level within 0.5 eV of the gap. At 600 and 900 K it is still rising at one of those limits."], "on_the_method": {"known_error": "In our only tests with gaps over 1 eV in r²SCAN, on three oxides and TiCoSb, whose gaps reach 2.2 eV, it fell short of all 14 measured coefficients, typically by a third."}}, "run_times": {"this_property": ["r²SCAN+SOC single point with band energies, 7 runs (20 atoms, 36 k-points): from 14 s (bands at 6 k-points) to 73 s (bands at 92 k-points) on 16 vCPUs (AMD EPYC), summing to 4.3 min.", "Gaussian-process model of a hybrid's correction to the bands, 4 runs: 1 to 3 s each on 4 vCPUs (AMD EPYC), summing to 8 s.", "HSE06+SOC single point with band energies, 3 runs (20 atoms, 12 k-points, light settings): from 3.0 min (bands at 12 k-points) to 6.5 min (bands at 18 k-points) on 16 vCPUs (AMD EPYC), summing to 13 min.", "BoltzTraP2, band interpolation and Boltzmann transport (20 atoms, 15 bands, 289 irreducible k-points): 4 s on 4 vCPUs (AMD EPYC).", "BoltzTraP2, band interpolation and search for valleys (20 atoms, 15 bands, 289 irreducible k-points): 2 s on 4 vCPUs (AMD EPYC).", "Together these used 4.6 vCPU-hours."]}}